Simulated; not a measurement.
{"step": "H2O* + Cl* → HCl* + OH*", "face": "Rh(211)", "about": "Part of a network of reactions for the thermal atomic layer deposition of Rh on itself. The slab was cut from the crystal at rev-vdW-DF2's lattice (a = 3.811 Å), and is 8.4 Å thick, with its lowest 50% of atoms held. It has (111) terraces three atoms wide, between (100) steps. In rev-vdW-DF2's tests of this slab with Cl, CO and an adatom, a finer k-mesh than the energies' moved an energy of adsorption by up to 0.02 eV (1.3%), a wider cell (where the site was the same) by 0.006 eV (0.4%), and more held layers by 0.03 eV (1.7%), where the percentages are of those energies' mean size. The clean slab has no moment in rev-vdW-DF2, but r²SCAN+rVV10 has a magnetic state that is 2 meV an atom lower, which isn't used.", "method": "Plane-wave PAW DFT in our DFT code. rev-vdW-DF2 made the structures and vibrations, from starts that learned potentials proposed, and r²SCAN+rVV10, optB88-vdW and RPBE are single points on those structures. optB88-vdW is close kin to rev-vdW-DF2, so their agreement shows little, and RPBE has no dispersion, so it binds large fragments too weakly. A star marks what is adsorbed. Each fragment is alone in its cell on a clean face, where a film that grows is crowded and rough. Energies are electronic, with no zero-point energy unless they say so. The slab is Rh72, with its lowest 36 atoms held, in a cell of 1.07 nm² by 25 Å, with a dipole correction. Its k-mesh is 2×2 shifted for structures and 3×3 for energies, which are extrapolated from a Gaussian smearing of 0.2 eV. Each energy had a search for lower electronic states. rev-vdW-DF2's also tested for a magnet, and the other methods have spin only where it found one. Wavenumbers are with the slab held still, so by the reduced mass the stretch of a bond to one of its atoms is too low, by up to about half where that atom is much the lighter. Reactants and products are each at their lowest found, and apart, from runs that aren't among those timed here. Atoms count as bonded within 1.22 times the sum of their covalent radii plus 0.1 Å, and hollows of different stacking aren't told apart.", "search": "The learned potential PET-MAD began 18 scans and 40 guesses with the bonds half made, and refined the lowest, which it also tried at 24 other places. Another learned potential climbed from 32 copies of the lowest tops. DFT tried 3 of the lowest paths, and a lower one may exist. Moves between sites and conformers are taken to be faster than the step. One calculator jumped between all these structures, which is the likely cause of any warning on its trajectory's energy.", "known_errors": ["Against 15 barriers of small molecules on Ru, Rh, Ir and NiAl, derived from measurements (three are those of functionals that match molecular beams, one of them RPBE), the mean absolute error was 0.41 eV (46% of the mean size) in rev-vdW-DF2, 0.50 (55%) in r²SCAN+rVV10, 0.35 (39%) in optB88-vdW and 0.16 (18%) in RPBE. On average rev-vdW-DF2 put the 7 from the gas 0.56 eV (77%) too low, the 5 splittings on the surface 0.29 eV (31%) too low and the 3 recombinations 0.28 eV (22%) too high. In rev-vdW-DF2, 29 differences between them of over 0.2 eV (0.87 on average) were 58% off, and 86% had the right sign. So rev-vdW-DF2 missed our pass mark (0.2 eV and 25%, with differences under 50% off and 85% right in sign). RPBE met it. Trends between faces are barely tested. No measured case had a halogen, a precursor or a large ligand, or was on Mo or a silicide.", "A random 162 steps were searched again on PET-MAD alone, about three times as hard and from another seed. In rev-vdW-DF2 its top was over 0.1 eV lower (about 14% of a typical barrier) in 24, and that much higher in 11. Only 10 of the lower ones were converged saddles that lead to the products, and those were at most 0.5 eV lower.", "As a test of the program alone, VASP made r²SCAN+rVV10 single points on the same structures for 1099 steps of smaller fragments without spin. Its barriers differed from our DFT code's by a mean 0.004 eV (0.6% of their mean size), and by at most 0.03."], "outcome": "The top is a saddle that was converged on DFT's forces, with a negative curvature along its mode. DFT relaxations from its two sides gave the structures before and after it. Those could stop at 0.05 eV/Å, so either may be a shelf and no true minimum.", "top_above_the_reactants_eV": {"rev-vdW-DF2": 1.23, "r²SCAN+rVV10": 1.29, "optB88-vdW": 1.21, "RPBE": 1.22, "range": "0.08 eV, 6% of their mean size (0.08 eV without RPBE)"}, "rates": {"about": "By transition-state theory, at kT/h over the highest in free energy of the top and the two sides, with no tunnelling, diffusion or count of equivalent paths. Where two fragments meet, a constant is per site, and is to be multiplied by both coverages. The adsorbate's atoms vibrate harmonically on a rigid slab, with imaginary modes and those under 50 cm⁻¹ raised to that, which understates the entropy of what is loosely bound.", "°C": [200, 300, 400], "forward": {"rev-vdW-DF2_zero_point_change_to_the_top_eV": -0.11, "rev-vdW-DF2_prefactor_over_the_top_at_300_°C_per_s": "5.8e+11", "log10_rate_constant_per_s": {"rev-vdW-DF2": [-0.1, 1.9, 3.4], "r²SCAN+rVV10": [-0.8, 1.3, 2.9], "optB88-vdW": [0.1, 2.1, 3.5], "RPBE": [-0.1, 2.0, 3.4], "range": [0.9, 0.8, 0.6], "range_without_RPBE": [0.9, 0.8, 0.6]}}}, "in_rev-vdW-DF2": {"apart": {"H2O*": "O to 1 Rh", "Cl*": "Cl to 2 Rh", "OH*": "O to 2 Rh"}, "along_the_path": {"before": {"eV_against_the_top_on_the_structures_mesh": -1.28, "parting_O1–H3_Å": 0.98, "forming_H3–Cl4_Å": 2.98, "bonded": "O to 1 Rh; Cl to 2 Rh"}, "top": {"eV_against_the_top_on_the_structures_mesh": 0.0, "parting_O1–H3_Å": 1.7, "forming_H3–Cl4_Å": 1.38, "bonded": "O to 2 Rh; Cl to 1 Rh"}, "after": {"eV_against_the_top_on_the_structures_mesh": -0.04, "parting_O1–H3_Å": 2.46, "forming_H3–Cl4_Å": 1.32, "bonded": "O to 2 Rh; Cl to 1 Rh"}}, "at_the_top": {"bonds_to_the_slab_Å": {"O1–Rh(s)": [2.1, 2.3], "Cl4–Rh(s)": [2.55]}, "own_bonds_Å": {"O1–H2": 0.98, "H3–Cl4": 1.38}, "bader_charge_e": -0.44, "bader_charges_e": {"O1": -1.02, "H2": 0.54, "H3": 0.39, "Cl4": -0.35}, "work_function_eV": {"clean": 5.15, "with_it": 5.07}, "d_band_centre_of_the_bonded_atoms_when_clean_eV": -1.59, "largest_move_of_a_slab_atom_Å": 0.07, "wavenumbers_cm-1": "171i 36 71 101 142 381 566 692 727 857 1743 3585", "structure_Å": "O1 0.00 0.00 1.69; H2 0.55 0.81 1.77; H3 1.12 -1.15 2.27; Cl4 2.15 -2.04 2.45; Rh(s) -1.47 0.66 0.05; Rh(s) 0.59 -1.02 -0.05; Rh(s) 2.69 -2.73 0.06"}}, "notes": ["HCl* has no energy, as it relaxed to Cl* + H*."], "doubts": ["Some of these results are doubtful; see the notes after them."], "notes_on_the_results": {"doubts": ["No minimum was found for HCl on this face, so the barrier leaves out the products. With HCl as a gas they lie 1.67 eV above the reactants in rev-vdW-DF2, and 0.45 eV above this top, so freeing it takes at least that much more."]}, "run_times": ["a search for a fragment's poses with the learned potential PET-MAD (75 atoms): 147 s on 16 vCPUs (AMD EPYC).", "a search for a step's saddles with the learned potential PET-MAD (76 atoms): 1,349 s on 16 vCPUs (AMD EPYC).", "rev-vdW-DF2 search for a saddle and its ends in our DFT code, with the learned potential PET-MAD choosing the steps, 2 runs (76 atoms): 725 to 809 s each on 16 vCPUs (AMD EPYC, Intel Xeon).", "rev-vdW-DF2 relaxation of a slab in our DFT code (72 atoms): 34 s on 16 vCPUs (AMD EPYC).", "rev-vdW-DF2 single point on a slab in our DFT code, with a search for lower electronic states, 3 runs (72 to 76 atoms): 25 to 451 s each on 16 vCPUs (AMD EPYC).", "r²SCAN+rVV10 single point on a slab in our DFT code, with a search for lower electronic states, 2 runs (72 to 76 atoms): 122 to 171 s each on 16 vCPUs (AMD EPYC).", "optB88-vdW single point on a slab in our DFT code, with a search for lower electronic states, 2 runs (72 to 76 atoms): 38 to 82 s each on 16 vCPUs (AMD EPYC).", "RPBE single point on a slab in our DFT code, with a search for lower electronic states, 2 runs (72 to 76 atoms): 29 to 33 s each on 16 vCPUs (AMD EPYC).", "searches for saddles and their ends with a learned potential, and not DFT (76 atoms): 40 s on one shared H100.", "rev-vdW-DF2 force constants of an adsorbate by finite differences in our DFT code (76 atoms): 1,285 s on 16 vCPUs (Intel Xeon)."]}